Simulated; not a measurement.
{"formula": "La4CSe2S", "space_group": "P2/m", "property": "electric field gradients and quadrupole couplings", "method": {"name": "r²SCAN+rVV10", "program": "dft", "known_error": "In our tests on 74 crystals, 83 quadrupole couplings of various elements lay typically 10% from the measured ones, and within 25% four times in five, though small ones can be far off."}, "notes": ["The gradients are for atoms at rest. Vzz is the tensor's principal value of largest size. A coupling is the size of eQVzz/h, for the isotope's tabulated quadrupole moment Q (Stone, IAEA, INDC(NDS)-0833, 2021). A site's number counts its element's sites in the structure's order."], "caution": "Some of these results are doubtful; see the notes after them.", "structure": {"cell": {"a": 7.192, "b": 4.112, "c": 7.34, "beta": 108.7}, "sites": [["La", "2m", 0.2385, 0, 0.7765], ["La", "2n", 0.2208, 0.5, 0.2148], ["C", "1a", 0, 0, 0], ["Se", "1f", 0, 0.5, 0.5], ["Se", "1g", 0.5, 0, 0.5], ["S", "1e", 0.5, 0.5, 0]], "relaxed_in": "r²SCAN+rVV10", "starting_structure": "a calculated one from the Alexandria database"}, "values": {"sites": {"La1": {"Vzz_1e21_V_per_m2": -4.66, "asymmetry": 0.07, "Vzz_axis": "towards a neighbouring C", "isotope": "139La", "quadrupole_coupling_size_MHz": 23.2, "highest_NQR_line_MHz": 4.97}, "La2": {"Vzz_1e21_V_per_m2": 4.73, "asymmetry": 0.22, "Vzz_axis": "along its bonds to S and Se", "isotope": "139La", "quadrupole_coupling_size_MHz": 23.5, "highest_NQR_line_MHz": 5.02}, "C": {"Vzz_1e21_V_per_m2": 0.15, "asymmetry": 0.82}, "Se1": {"Vzz_1e21_V_per_m2": -1.38, "asymmetry": 0.51}, "Se2": {"Vzz_1e21_V_per_m2": 1.93, "asymmetry": 0.91}, "S": {"Vzz_1e21_V_per_m2": -0.39, "asymmetry": 0.24, "isotope": "33S", "quadrupole_coupling_size_MHz": 0.657, "highest_NQR_line_MHz": 0.332}}}, "ground_state": {"method": "r²SCAN+rVV10", "program": "dft", "energy_above_hull_meV_per_atom": 8, "magnetic_order": "none"}, "notes_on_the_results": {"notes": ["At C, Se1, Se2 and S, a coarser mesh of k-points may change the gradient by up to a quarter, or by 0.04 × 10²¹ V/m² where it is small.", "Where the asymmetry is near 1, Vzz's sign and axis say little."]}, "run_times": {"this_property": ["r²SCAN+rVV10 single point with electric field gradients, 2 runs (8 atoms): 17 s (972 k-points) and 33 s (1,936 k-points) on 16 vCPUs (AMD EPYC)."]}}